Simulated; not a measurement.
{"formula": "PdSi3As2", "space_group": "P1", "property": "Bader charges", "method": {"name": "r²SCAN, with Bader's analysis of the density", "program": "our DFT code", "known_error": "In our tests on over 100 crystals, our DFT code's and VASP's mean charges of an element differed by 0.01 e in the median, and by about 0.3 e at most, in perchlorates, where our DFT code's match a calculation with all the electrons."}, "notes": ["Sites are numbered by element in the order of the structure's list, and are given only where an element's atoms differ by 0.05 e or more.", "A Bader charge is not an oxidation state: in a salt it's usually smaller, and in an alloy it also counts how the atoms share the space.", "Our own script averages the atoms' charges, and gives any maximum of the density on a bond between two like atoms of a non-metal or metalloid to those atoms.", "Electrons between the atoms, as in an electride, count as an atom's unless the density has a maximum there."], "caution": "The crystal's structure or ground state is in some doubt; see the notes after the results.", "structure": {"cell": {"a": 4.964, "b": 5.722, "c": 8.325, "alpha": 92.17, "beta": 92.98, "gamma": 108.15}, "sites": [["Pd", "1a", 0, 0, 0], ["Pd", "1a", 0.1392, 0.2733, 0.4272], ["Si", "1a", 0.1948, 0.7444, 0.8359], ["Si", "1a", 0.3212, 0.0421, 0.2353], ["Si", "1a", 0.4836, 0.3093, 0.6577], ["Si", "1a", 0.7283, 0.6173, 0.1024], ["Si", "1a", 0.8077, 0.247, 0.1874], ["Si", "1a", 0.8165, 0.8994, 0.5007], ["As", "1a", 0.3376, 0.4094, 0.914], ["As", "1a", 0.4367, 0.6793, 0.3136], ["As", "1a", 0.6417, 0.9888, 0.7513], ["As", "1a", 0.9396, 0.5597, 0.5933]], "relaxed_in": "r²SCAN", "starting_structure": "a calculated one from the Alexandria database"}, "values": {"mean_charges_e": {"Pd": -0.7, "Si": 0.87, "As": -0.96}, "charges_of_unlike_sites_e": {"Si1": 1.17, "Si2": 0.71, "Si3": 1.07, "Si4": 0.72, "Si5": 0.37, "Si6": 1.18, "As1": -0.97, "As2": -0.86, "As3": -0.98, "As4": -1.02}, "mean_basin_volumes_Å3": {"Pd": 19.8, "Si": 14.7, "As": 24.0}}, "ground_state": {"method": "r²SCAN", "program": "our DFT code", "energy_above_hull_meV_per_atom": 83, "magnetic_order": "none"}, "notes_on_the_results": {"notes": ["The remaining notes are on the crystal's structure and ground state.", "The ground state's bands, in r²SCAN, touch or overlap only slightly, and that functional can close a real gap."]}, "run_times": {"this_property": ["Our DFT code, r²SCAN single point with Bader charges (12 atoms, 420 k-points): 37 s on 16 vCPUs (AMD EPYC)."]}}